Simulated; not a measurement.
{"formula": "LaAuSn", "space_group": "P6_3mc", "property": "electron–phonon coupling and superconductivity", "method": {"name": "An attempt at harmonic phonons and their coupling to the electrons by linear response in PBEsol, with spin–orbit coupling, and then at the isotropic Eliashberg equations, with an assumed μ* of 0.13, the conventional value (arXiv:cond-mat/9604124), which we take at the phonons' root mean square energy", "program": "dft"}, "notes": ["The DFT code relaxed the crystal again in PBEsol, where its volume is 4.4% smaller and its cell's proportions change by 4%. Linear response gave its harmonic phonons and their coupling to the electrons, with spin–orbit coupling, on a mesh that stands for a supercell 14 Å wide. The electrons' smearing of 0.4 eV, with which the phonons were calculated, can hide a weak charge-density wave. For the sums over the Fermi surface, the phonons and their coupling were interpolated onto a much denser mesh.", "The second relaxation has no spin–orbit coupling.", "It's in PBEsol since the DFT code's linear response in r²SCAN doesn't take spin–orbit coupling."], "caution": "Some of these results are doubtful; see the notes after them.", "values": {"electron_phonon_coupling_lambda": null, "superconducting_temperature_K": null}, "structure": {"cell": {"a": 4.759, "c": 8.074}, "sites": [["La", "2a", 0, 0, 0], ["Au", "2b", "1/3", "2/3", 0.2037], ["Sn", "2b", "1/3", "2/3", 0.7754]], "relaxed_in": "r²SCAN", "starting_structure": "a calculated one from the Materials Project"}, "ground_state": {"method": "r²SCAN", "program": "dft", "energy_above_hull_meV_per_atom": 0, "magnetic_order": "none"}, "notes_on_the_results": {"notes": ["No value is given. It is a semimetal or a poor metal, with a plasma energy of 0.8 eV in PBEsol, whose few carriers depend too much on the functional and the mesh.", "The run's numbers follow all the same. They may be far off.", "Coupling: λ = 0.15, with 0.15 states per eV per atom at PBEsol's Fermi level. The phonons that couple have a logarithmic mean of 10.2 meV and a root mean square of 11.5 meV, so λ⟨ω²⟩ = 19 meV². That product goes inversely as the mass of the atoms that move, so it weighs light atoms most, and compares the strength of scattering only between crystals of like masses. The highest phonon is 20.9 meV.", "Phonons under 11.9 meV give half of λ. By wavevector, the 9% of the zone that couples most strongly gives half. The three lowest of the 18 branches give 12%. By the atoms that move, La gives 0.06, Au gives 0.05 and Sn gives 0.04.", "Transition: the isotropic Eliashberg equations give none down to 0.1 K with an assumed repulsion of μ* = 0.13, or even 0.10.", "The coupling makes the electrons 1 + λ = 1.15 times as heavy, and with that their heat capacity over the temperature is γ = 1.24 mJ/(mol K²) per formula unit. The bands alone give a plasma energy of E = 0.8 eV and a Fermi speed of v = 0.21 × 10⁶ m/s, in the mean over directions. With no isotropic transition, no gap, penetration depth or coherence length is given.", "With an eighth of the points on the mesh for the Fermi surface, λ comes out 27% higher. That is usually mostly the coarser mesh's own error, and no error bar. The density of states on the mesh for the Fermi surface is 8% above the converged one, so λ is probably about as much too high. The figure that is given for the states at the Fermi level is the converged one, and not the mesh's. The phonons' own mesh wasn't refined. At q = (0.5, 0, 0) and q = (0.5, 0, 0.5) in the reciprocal axes of the cell that is given, where a distortion would double the primitive cell, the phonons are merely interpolated, so an instability there could be missed.", "The remaining notes are on the crystal's structure and ground state.", "The ground state's bands, in r²SCAN, touch or overlap only slightly, and that functional can close a real gap.", "Spin–orbit coupling takes the ground state's density of states at the Fermi level from 0.11 to 0.08 per eV per atom."], "on_the_method": {"known_error": "In our tests on 11 heavy superconductors it gave 0.4 to 3.4 times the measured transition temperatures, and typically 0.8 times. Those runs had passed the checks that this one failed."}}, "run_times": {"this_property": ["PBEsol single point, 2 runs (6 atoms): 8 s (75 k-points) and 20 s (847 k-points) on 4 vCPUs (AMD EPYC).", "PBEsol relaxation (6 atoms, 320 k-points, 7 steps): 26 s on 4 vCPUs (AMD EPYC).", "PBEsol+SOC DFPT electron–phonon coupling with its ground state, Boltzmann resistivity and Eliashberg equations (6 atoms, 144 k-points, 18-point q-mesh, 3,888-point fine k- and q-mesh): 2.9 h on 60 vCPUs (Intel Xeon).", "Together these used 171 vCPU-hours."]}}